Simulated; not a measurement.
{"formula": "IrCuZn2", "space_group": "P4/mmm", "property": "relaxed structure and formation energy", "method": {"name": "r²SCAN", "program": "dft", "known_error": "On alloys and other crystals with few anions or none in our tests, it missed measured formation enthalpies by 0.05 eV per atom and volumes by 1.5% on average. Its competing phases and elements may have used one too. Put on one zero, their energies agreed within 0.13 meV per atom in nine of ten, but about one magnetic run in fifty ended in another state."}, "notes": ["A learned potential took the relaxation's first steps, and DFT finished it. No distortion of lower symmetry was looked for, except any that an order of spins or orbitals brings, so the crystal may be unstable against one.", "The values with spin–orbit coupling rest on a further run, with no atom moved. All the others leave it out.", "The hull is built from a list of measured and predicted phases of these elements, in the same method. Most of those were relaxed by a learned potential and then loosely by DFT, which in a few left the potential's cell as it was.", "In our tests the cohesive energies of 22 transition metals missed by 0.4 eV per atom on average, and a compound carries its elements' errors in proportion.", "The states at the Fermi level are averaged over about 0.1 eV.", "The formation energy is relative to fcc Ir, fcc Cu and hcp Zn."], "values": {"formation_energy_eV_per_atom": -0.231, "energy_above_hull_meV_per_atom": 0, "cohesive_energy_eV_per_atom": 3.72, "band_gap_eV": 0.0, "states_at_fermi_level_per_eV_per_atom": 0.25, "unenhanced_sommerfeld_coefficient_mJ_per_K2_per_mol_of_atoms": 0.59, "density_g_per_cm3": 12.32, "volume_Å3_per_atom": 13.02, "magnetic_order": "none", "formation_energy_with_spin_orbit_eV_per_atom": -0.222, "band_gap_with_spin_orbit_eV": 0.0, "states_at_fermi_level_with_spin_orbit_per_eV_per_atom": 0.25, "dimensions_of_bonding": 3, "is_polar": false, "nearest_neighbours_Å": {"Cu–Zn": 2.61, "Ir–Zn": 2.61}, "neighbours": {"Ir": "8 Zn at 2.61 Å and 4 Cu at 2.70 Å [cuboctahedron]", "Cu": "8 Zn at 2.61 Å and 4 Ir at 2.70 Å [cuboctahedron]", "Zn": "4 Ir at 2.61 Å, 4 Cu at 2.61 Å and 4 Zn at 2.70 Å [cuboctahedron]"}, "shortest_distances_of_other_pairs_Å": {"Ir–Ir": 3.56, "Cu–Cu": 3.56}, "lowest_mixture_of_other_formulas": [{"formula": "Ir4Zn9", "space_group": "I4/mmm", "share_of_atoms": 0.65, "formation_energy_eV_per_atom": -0.305, "structure_is_from": "our own calculations"}, {"formula": "Cu", "share_of_atoms": 0.25}, {"formula": "IrZn", "space_group": "C2/m", "share_of_atoms": 0.1, "formation_energy_eV_per_atom": -0.24, "structure_is_from": "OQMD"}], "energy_above_that_mixture_meV_per_atom": -9}, "structure": {"cell": {"a": 3.824, "c": 3.563}, "sites": [["Ir", "1a", 0, 0, 0], ["Cu", "1c", 0.5, 0.5, 0], ["Zn", "2e", 0, 0.5, 0.5]], "relaxed_in": "r²SCAN", "before_relaxation": {"source": "a calculated one from the Alexandria database", "space_group": "P4/mmm", "cell": {"a": 3.883, "c": 3.593}, "sites": [["Ir", "1a", 0, 0, 0], ["Cu", "1c", 0.5, 0.5, 0], ["Zn", "2e", 0, 0.5, 0.5]]}}, "notes_on_the_results": {"notes": ["Another structure of this formula, one from the Materials Project in space group Fm-3m, lies 39 meV per atom above the crystal.", "The relaxed crystal is itself among the listed phases, one from Alexandria.", "No lower state came from starting with parallel spins.", "Its electrons could fill whole bands, but these overlap the next by at least 1.67 eV."]}, "run_times": {"relaxation_and_ground_state": ["The learned potential PET-MAD, first guess at the structure, which DFT may not use (4 atoms): 10 s on 4 vCPUs (Intel Xeon).", "r²SCAN single point, 4 runs (4 atoms): from 6 s (180 k-points, spin-polarised) to 8 s (588 k-points, spin-polarised, light settings) on 4 vCPUs (AMD EPYC), summing to 26 s.", "r²SCAN relaxation (4 atoms, 686 k-points, 4 steps): 5 s on 4 vCPUs (AMD EPYC).", "r²SCAN relaxation (4 atoms, 3,888 k-points, 5 steps): 10 s on 16 vCPUs (AMD EPYC).", "r²SCAN single point with band energies (4 atoms, 800 k-points, bands at 356 k-points): 12 s on 4 vCPUs (AMD EPYC).", "r²SCAN single point with density of states (4 atoms, 2,662 k-points): 16 s on 4 vCPUs (AMD EPYC).", "r²SCAN+SOC single point with density of states (4 atoms, 2,662 k-points): 15 s on 16 vCPUs (AMD EPYC).", "Together these used 11 vCPU-minutes."]}}